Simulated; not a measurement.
{"formula": "NaCd2AlSe4", "space_group": "I-42m", "property": "relaxed structure and formation energy", "method": {"name": "r²SCAN+rVV10", "program": "dft"}, "notes": ["A learned potential took the relaxation's first steps, and DFT finished it. No distortion of lower symmetry was looked for, except any that an order of spins or orbitals brings, so the crystal may be unstable against one.", "The hull is built from a list of measured and predicted phases of these elements, in the same method. Most of those were relaxed by a learned potential and then loosely by DFT, which in a few left the potential's cell as it was.", "The formation energy is relative to bcc Na, hcp Cd, fcc Al and trigonal Se.", "Our list of phases has no other structure of this formula, so none was compared.", "The gap in r²SCAN+rVV10 is typically 20 to 30% too narrow, by our tests."], "values": {"formation_energy_eV_per_atom": -0.955, "energy_above_hull_meV_per_atom": 14, "cohesive_energy_eV_per_atom": 3.25, "band_gap_eV": 1.87, "gap_is_direct": true, "least_direct_gap_eV": 1.87, "density_g_per_cm3": 4.51, "volume_Å3_per_atom": 27.16, "magnetic_order": "none", "dimensions_of_bonding": 3, "is_polar": false, "nearest_neighbours_Å": {"Al–Se": 2.38, "Cd–Se": 2.66, "Na–Se": 2.8}, "neighbours": {"Na": "4 Se at 2.80 Å [NaSe₄ tetrahedron, angles 102 to 125°]", "Cd": "4 Se at 2.66 Å [CdSe₄ tetrahedron, angles 106 to 116°]", "Al": "4 Se at 2.38 Å [AlSe₄ tetrahedron, angles 107 to 114°]", "Se": "1 Al at 2.38 Å, 2 Cd at 2.66 Å and 1 Na at 2.80 Å"}, "lowest_mixture_of_other_formulas": [{"formula": "CdSe", "space_group": "P6_3mc", "share_of_atoms": 0.5, "formation_energy_eV_per_atom": -0.726, "structure_is_from": "the Materials Project"}, {"formula": "NaAlSe2", "space_group": "C2/c", "share_of_atoms": 0.5, "formation_energy_eV_per_atom": -1.211, "structure_is_from": "the Materials Project"}], "energy_above_that_mixture_meV_per_atom": 14}, "structure": {"cell": {"a": 6.333, "c": 10.834}, "sites": [["Na", "2a", 0, 0, 0], ["Cd", "4d", 0, 0.5, 0.25], ["Al", "2b", 0, 0, 0.5], ["Se", "8i", 0.2228, 0.2228, 0.3801]], "relaxed_in": "r²SCAN+rVV10", "before_relaxation": {"source": "a calculated one from the Alexandria database", "space_group": "I-42m", "cell": {"a": 6.38, "c": 11.191}, "sites": [["Na", "2a", 0, 0, 0], ["Cd", "4d", 0, 0.5, 0.25], ["Al", "2b", 0, 0, 0.5], ["Se", "8i", 0.2221, 0.2221, 0.3803]]}}, "notes_on_the_results": {"notes": ["Through its 4 Se, Na shares corners with 8 Cd and 4 Al. Through its 4 Se, Cd shares corners with 4 Na, 4 Cd (Cd–Se–Cd 115°) and 4 Al. Through its 4 Se, Al shares corners with 4 Na and 8 Cd.", "No moments survive from a start with parallel spins.", "The band gap is direct, at Γ. The valence bands are as high at the zone-boundary point k = (0.5, 0.5, 0), to within 0.01 eV. Here k is in the reciprocal axes of the conventional cell."], "on_the_method": {"known_error": "On compounds with a large volume per atom in our tests, it missed measured formation enthalpies by 0.06 eV per atom and volumes by 1.7% on average. Its competing phases and elements may have used any of our builds. Put on one zero, their energies agreed within 0.13 meV per atom in nine of ten, but about one magnetic run in fifty ended in another state."}}, "run_times": {"relaxation_and_ground_state": ["The learned potential PET-MAD, first guess at the structure, which DFT may not use (8 atoms): 15 s on 4 vCPUs (AMD EPYC).", "r²SCAN+rVV10 single point, 2 runs (8 atoms): 12 s (200 k-points) and 20 s (75 k-points, spin-polarised) on 4 vCPUs (Intel Xeon).", "r²SCAN+rVV10 relaxation (8 atoms, 75 k-points, 6 steps): 16 s on 4 vCPUs (Intel Xeon).", "r²SCAN+rVV10 single point with band energies, 2 runs (8 atoms, 75 k-points): 15 s (bands at 49 k-points) and 19 s (bands at 14 k-points) on 4 vCPUs (Intel Xeon).", "Together these used 6.5 vCPU-minutes."]}}